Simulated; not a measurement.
{"formula": "Sm2O2(CN2)", "space_group": "P-3m1", "property": "Seebeck coefficient against doping and temperature", "of": {"carriers": "holes"}, "method": {"name": "Boltzmann equation at a constant relaxation time, on r²SCAN's bands with spin–orbit coupling", "program": "VASP 6.6.1 and BoltzTraP2 26.3.1", "known_error": "In our only tests with gaps over 1 eV in r²SCAN, on three oxides and TiCoSb, whose gaps reach 2.2 eV, it fell short of all 14 measured coefficients, typically by a third. Our checks add no k-points between the lines that a note describes, so a value can occasionally be off by several times what they show, above all where many bands cross near an edge, as in a supercell."}, "notes": ["The bands are VASP's, with its own PAW files, since our DFT code can't give spin–orbit coupling with the PAW files that we made to hold 4f in the core. So their gap without the coupling can differ from the ground state's.", "Each mass is that of one parabolic band with as many holes and the same conductivity or Seebeck coefficient.", "The values without an axis are for grains of all orientations side by side.", "While one sign of carrier conducts, the coefficient depends on how the relaxation time changes with energy, and not on its length. The second set of values has scattering in proportion to the density of states, which in doped crystals missed measurements by more, nearly always falling short, and sometimes had the wrong sign.", "Doping only moves the Fermi level in the static crystal's bands, which is crude at 10²¹ per cm³. Phonon drag and polarons are left out, and whether the crystal can be so doped or so heated isn't calculated.", "The remaining notes are on the crystal's structure and ground state.", "Sm is calculated as trivalent, with its 4f electrons held in the core, so their moment and levels are left out. Its PAW file is pslibrary's, regenerated with an added f projector that was set by agreement with VASP.", "Sm's empty 4f level may really lie below the conduction band, and narrow the gap.", "The gap in r²SCAN is usually too narrow, unless a real 4f level lies inside it."], "caution": "Some of these results are doubtful; see the notes after them.", "values": {"net_doping_per_cm3": [1e+18, 1e+19, 1e+20, 1e+21], "seebeck_coefficient_microvolt_per_K": {"300 K": [717, 519, 323, 145], "600 K": [809, 611, 413, 221], "900 K": [853, 655, 456, 260]}, "seebeck_coefficient_with_scattering_by_density_of_states_microvolt_per_K": {"300 K": [663, 465, 271, 102], "600 K": [752, 553, 356, 169], "900 K": [801, 603, 405, 212]}, "seebeck_coefficient_by_axis_microvolt_per_K": {"a": {"300 K": [713, 515, 319, 137], "600 K": [790, 591, 393, 198], "900 K": [826, 627, 429, 232]}, "c": {"300 K": [725, 526, 331, 158], "600 K": [837, 639, 441, 250], "900 K": [883, 685, 486, 289]}}, "conductivity_over_relaxation_time_1e18_per_ohm_m_s": {"300 K": [0.0076, 0.076, 0.77, 8.6], "600 K": [0.0085, 0.085, 0.85, 8.7], "900 K": [0.0083, 0.083, 0.83, 8.3]}, "conductivity_over_relaxation_time_by_axis_1e18_per_ohm_m_s": {"a": {"300 K": [0.0073, 0.074, 0.74, 8.1], "600 K": [0.0075, 0.075, 0.75, 7.4], "900 K": [0.0066, 0.066, 0.65, 6.3]}, "c": {"300 K": [0.0082, 0.082, 0.83, 9.5], "600 K": [0.01, 0.1, 1.1, 11], "900 K": [0.012, 0.12, 1.2, 12]}}, "fermi_level_below_the_valence_band_top_eV": {"300 K": [-0.14, -0.08, -0.02, 0.07], "600 K": [-0.34, -0.23, -0.1, 0.03], "900 K": [-0.57, -0.39, -0.21, -0.02]}, "conductivity_mass_in_electron_masses": {"300 K": [3.7, 3.7, 3.6, 3.3], "600 K": [3.3, 3.3, 3.3, 3.2], "900 K": [3.4, 3.4, 3.4, 3.4]}, "seebeck_mass_in_electron_masses": {"300 K": [5.7, 5.7, 5.7, 5.8], "600 K": [5.8, 5.8, 5.8, 5.7], "900 K": [5.4, 5.4, 5.4, 5.3]}, "highest_power_factor_over_relaxation_time_1e10_W_per_m_K2_s": {"300 K": 18, "600 K": 43, "900 K": 56}, "doping_at_that_power_factor_per_cm3": {"300 K": 1e+21, "600 K": 1e+21, "900 K": 1e+21}, "seebeck_coefficient_at_that_power_factor_microvolt_per_K": {"300 K": 145, "600 K": 221, "900 K": 260}, "gap_of_these_bands_eV": 4.19}, "structure": {"cell": {"a": 3.828, "c": 8.269}, "sites": [["Sm", "2d", "1/3", "2/3", 0.3207], ["C", "1a", 0, 0, 0], ["O", "2d", "1/3", "2/3", 0.6031], ["N", "2c", 0, 0, 0.1485]], "relaxed_in": "r²SCAN", "starting_structure": "a calculated one from the Materials Project"}, "ground_state": {"method": "r²SCAN", "program": "our DFT code", "energy_above_hull_meV_per_atom": 0, "magnetic_order_without_4f_moments": "none"}, "notes_on_the_results": {"notes": ["The bands have a gap of 4.19 eV, against a gap of 4.22 eV without spin–orbit coupling. The 4f electrons of Sm are held in the core. That leaves out their moments, which would scatter the carriers, and their levels, which may lie in the gap and trap them.", "Within 0.3 eV of their top, the valence bands have maxima at Γ (one valley) and at Γ (one valley, 0.07 eV lower).", "The sums count the calculated bands' states within 1.2 eV of the band edges, with BoltzTraP2's limit on the Fermi function's argument (fd._FD_XMAX) set to 60. For the second set, our script finds the mean squared velocity at each energy in bins of 0.005 meV, on up to eight randomly shifted k-meshes.", "BoltzTraP2 interpolated the bands from 933 k-points that symmetry leaves distinct, and misses further points near the edges by about 1 meV. The crystal's lattice planes lie up to 8.3 Å apart, so each k-point near a band edge was put on a line of 16 across the zone, at right angles to those planes. As a check, the sums were repeated with lines of half as many, and with a Fourier series that is smoother from one line to the next, each time with other random shifts. That changes the given tables of Seebeck coefficients and conductivities by 1% or less, with a coefficient's size taken as at least 86 μV/K and at most 500.", "The highest power factor is sought among the dopings of 10¹⁷ to 10²¹ per cm³ that give the coefficient the carriers' own sign, and leave the Fermi level within 0.5 eV of the gap. At 300, 600 and 900 K it is still rising at one of those limits."]}, "run_times": {"this_property": ["VASP, r²SCAN single point, 2 runs (7 atoms): 23 s (75 k-points, light settings) and 48 s (243 k-points) on 4 vCPUs (Intel Xeon).", "VASP, r²SCAN single point with band energies (7 atoms, 108 k-points, bands at 103 k-points): 2.1 min on 4 vCPUs (Intel Xeon).", "VASP, r²SCAN+SOC single point with band energies, 6 runs (7 atoms, 108 k-points): from 3.3 min (bands at 54 k-points) to 12 min (bands at 197 k-points) on 16 vCPUs, summing to 56 min.", "BoltzTraP2, band interpolation and Boltzmann transport, 3 runs (7 atoms, 5 bands): from 19 s (473 irreducible k-points) to 25 s (933 irreducible k-points) on 4 vCPUs (AMD EPYC), summing to 68 s.", "BoltzTraP2, band interpolation and search for valleys (7 atoms, 5 bands, 151 irreducible k-points): 2 s on 4 vCPUs (AMD EPYC).", "Together these used 15 vCPU-hours."]}}